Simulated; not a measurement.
{"formula": "ZrGaAl", "space_group": "P-6m2", "property": "Bader charges", "method": {"name": "r²SCAN, with Bader's analysis of the density", "program": "our DFT code", "known_error": "In our tests on over 100 crystals, our DFT code's and VASP's mean charges of an element differed by 0.01 e in the median, and by about 0.3 e at most, in perchlorates, where our DFT code's match a calculation with all the electrons."}, "notes": ["A Bader charge is not an oxidation state: in a salt it's usually smaller, and in an alloy it also counts how the atoms share the space.", "Our own script averages the atoms' charges, and gives any maximum of the density on a bond between two like atoms of a non-metal or metalloid to those atoms.", "Electrons between the atoms, as in an electride, count as an atom's unless the density has a maximum there."], "caution": "The crystal's structure or ground state is in some doubt; see the notes after the results.", "structure": {"cell": {"a": 4.161, "c": 3.584}, "sites": [["Zr", "1a", 0, 0, 0], ["Ga", "1d", "1/3", "2/3", 0.5], ["Al", "1f", "2/3", "1/3", 0.5]], "relaxed_in": "r²SCAN", "starting_structure": "a calculated one from the Alexandria database"}, "values": {"mean_charges_e": {"Zr": 1.3, "Ga": -2.23, "Al": 0.93}, "mean_basin_volumes_Å3": {"Zr": 16.2, "Ga": 25.7, "Al": 11.8}}, "ground_state": {"method": "r²SCAN", "program": "our DFT code", "energy_above_hull_meV_per_atom": 104, "magnetic_order": "none"}, "notes_on_the_results": {"notes": ["The remaining notes are on the crystal's structure and ground state.", "The crystal lies 104 meV per atom above another structure of this formula, one built by analogy with a form of ScGaAl, in space group Pnma."]}, "run_times": {"this_property": ["Our DFT code, r²SCAN single point with Bader charges (3 atoms, 4,864 k-points): 40 s on 4 vCPUs (Intel Xeon)."]}}